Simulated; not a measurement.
{"material": "amorphous Ge₃₆As₁₈Te₄₆", "family": "selector and phase-change alloys", "design": {"base": "Te", "second": "Ge", "second_percent": 36, "third": "As", "third_percent": 18, "fourth": null, "fourth_percent": 0}, "nominal_atomic_percent": {"As": 18.0, "Ge": 36.0, "Te": 46.0}, "method": "One cell of this glass, which learned potentials quenched from the melt and DFT then relaxed. One cell's values scatter about the glass's. The melts were cooled under a load, which was chosen to bring six trial glasses near their measured densities. So fast a quench leaves more disorder than a real glass has, and the composition may really crystallise or unmix. VASP then calculated the cells in r²SCAN+rVV10 at one k-point, without spin. A cell counts as relaxed if no force is over 0.15 eV/Å. A learned potential proposes how the ions follow a strain or a field, and directions in which it slides are pinned. That can leave one cell's modulus a fifth too high. The moduli are Voigt's averages, an upper bound. Neighbours are counted within 0.4 Å of the sum of their covalent radii but not across four-membered rings, and their means are over the atoms. The mean bond length averages each kind of bond's median. The formation energy is from the elements' crystals and molecules, whose runs had their own cutoff and k-meshes, with no correction. The electrons' responses are plain r²SCAN's. The spectrum is of independent electrons on a finer mesh, with the empty bands raised by HSE06's shift. Tauc's line is fitted where α is 100,000 to 400,000 per cm. The index is at 1550 nm, from that spectrum alone. The index leaves out the defects' absorption, below the Tauc gap or under 0.25 eV in r²SCAN. A nearly gapless cell's index can be a fifth from the others'.", "check_against_measurements": {"summary": "Against measurements on chalcogenide films and glasses, this method's mean error, and its root-mean-square error in a change, were: density 3% low and 4% (32 cases, and 1 with no value); Young's modulus 14% low and 20% (32 cases); index 7% high and 11% (18 cases); dielectric constant κ 4% high and 24% (8 cases, and 2 with no value); Tauc gap 22% low and 29% (27 cases). Over amorphous materials of all sorts, they were 1% high and 2% for 50 bond lengths, and 1% high and 13% for 53 coordination numbers. Between like materials the Tauc gap did no better than predicting no change. There were too few cases to judge dielectric constant κ. No formation energy or thermal conductivity was compared.", "properties": {"density": {"bar": "met", "least_change_taken_as_resolved": "10%"}, "Young's modulus": {"bar": "missed, with an error in a change of 20%, against a bar of 13% and 44% for predicting no change", "least_change_taken_as_resolved": "22%"}, "refractive index": {"bar": "missed, with an error in a change of 11%, against a bar of 3.5% and 22% for predicting no change", "least_change_taken_as_resolved": "13%"}, "mean bond length": {"bar": "missed, with an error in a change of 2.7% among films, against a bar of 2% and 22% for predicting no change", "least_change_taken_as_resolved": "4%"}, "mean coordination number": {"bar": "missed, with an error in a change of 13% (15% among films), against a bar of 10% and 69% for predicting no change", "least_change_taken_as_resolved": "17%"}}, "failed": {"Tauc gap, between like materials": "an error in a change of 29%, against a bar of 9% and 24% for predicting no change"}}, "atoms_in_the_cell": {"As": 18, "Ge": 36, "Te": 46}, "density_g_per_cm3": 5.381, "youngs_modulus_gpa": 29.542, "mean_coordination": 2.94, "mean_bond_length_angstrom": 2.635, "formation_energy_ev_per_atom": 0.07, "static_dielectric_constant": 25.057, "refractive_index": 4.714, "tauc_gap_ev": 0.563, "bulk_modulus_gpa": 22.794, "shear_modulus_gpa": 11.504, "electronic_dielectric_constant": 17.323, "hse06_gap_between_levels_at_gamma_ev": 0.787, "failures": [], "structure_from_the_learned_potential": {"cubic_cell_side_angstrom": 14.402, "positions_angstrom": {"As": [[5.148, 10.726, 13.46], [10.263, 8.798, 7.126], [12.7, 2.997, 8.002], [2.396, 3.72, 13.457], [0.78, 8.811, 2.484], [1.026, 6.079, 7.731], [6.448, 2.122, 8.116], [12.417, 8.826, 13.7], [3.4, 11.87, 12.109], [7.167, 2.035, 5.747], [1.614, 10.164, 0.59], [3.347, 2.514, 0.972], [5.609, 0.216, 1.982], [2.94, 11.98, 1.632], [3.13, 6.923, 13.153], [4.586, 0.743, 14.181], [13.759, 3.497, 1.462], [1.967, 5.66, 0.586]], "Ge": [[10.45, 10.161, 11.155], [14.329, 2.674, 9.787], [12.359, 9.896, 5.415], [10.177, 7.054, 2.736], [13.096, 10.051, 3.012], [5.195, 4.105, 1.116], [13.014, 5.458, 7.997], [2.87, 8.424, 8.897], [5.725, 10.523, 4.825], [3.736, 8.942, 0.095], [5.413, 8.24, 1.863], [8.789, 5.004, 2.005], [4.623, 13.649, 10.843], [2.839, 13.392, 14.02], [0.439, 10.722, 8.97], [7.57, 4.414, 8.352], [7.219, 9.903, 2.845], [1.167, 12.945, 3.053], [11.408, 2.813, 1.073], [6.798, 9.404, 12.038], [0.338, 2.489, 13.848], [9.076, 13.764, 2.973], [8.22, 5.014, 10.753], [14.392, 5.897, 11.651], [6.605, 8.082, 8.128], [11.674, 13.401, 4.449], [0.08, 2.428, 6.438], [8.09, 0.922, 9.56], [8.713, 2.241, 13.274], [1.22, 0.58, 9.697], [5.254, 5.604, 13.543], [3.614, 3.133, 7.185], [7.197, 5.366, 4.472], [11.293, 6.54, 6.586], [1.665, 12.23, 5.382], [1.675, 9.842, 4.575]], "Te": [[12.327, 11.241, 12.669], [13.087, 3.263, 11.997], [7.597, 13.815, 5.388], [8.314, 11.637, 11.263], [12.108, 6.277, 10.245], [10.122, 4.625, 14.023], [1.133, 8.82, 10.858], [1.581, 4.495, 5.657], [9.536, 13.302, 8.782], [11.757, 10.158, 8.876], [4.742, 2.451, 4.822], [3.038, 11.023, 8.18], [7.177, 2.505, 1.615], [13.709, 5.89, 0.337], [4.69, 12.918, 4.756], [13.313, 1.508, 4.322], [7.238, 12.748, 1.27], [12.334, 6.676, 4.199], [10.154, 0.537, 6.494], [3.912, 8.618, 5.004], [13.187, 12.475, 1.976], [3.258, 1.456, 11.044], [9.538, 4.541, 6.492], [5.92, 3.919, 11.704], [10.188, 8.001, 12.597], [10.342, 3.256, 3.386], [9.74, 2.71, 10.542], [0.382, 14.321, 13.63], [8.313, 7.881, 4.469], [4.87, 13.443, 8.276], [1.388, 1.164, 3.097], [10.751, 0.616, 14.31], [1.809, 4.534, 9.788], [6.874, 10.48, 7.203], [2.046, 0.753, 7.18], [14.302, 12.909, 10.501], [5.129, 7.942, 10.3], [5.735, 5.836, 6.923], [0.19, 8.635, 6.363], [6.913, 0.156, 11.79], [13.411, 12.291, 6.236], [10.968, 9.449, 1.531], [8.921, 7.638, 9.168], [9.728, 11.365, 4.191], [4.74, 5.855, 3.029], [7.059, 7.312, 14.317]]}}, "structure_relaxed_by_dft": {"cubic_cell_side_angstrom": 14.477, "positions_angstrom": {"As": [[5.185, 10.71, 13.592], [10.44, 8.838, 7.061], [12.897, 3.036, 8.134], [2.344, 3.649, 13.541], [0.873, 8.72, 2.47], [1.057, 6.161, 7.921], [6.512, 2.233, 8.104], [12.524, 8.749, 13.762], [3.401, 11.933, 12.396], [7.199, 2.047, 5.724], [1.666, 10.177, 0.641], [3.288, 2.527, 1.038], [5.558, 0.196, 2.164], [3.001, 11.946, 1.805], [3.049, 6.948, 13.238], [4.599, 0.753, 14.429], [13.821, 3.45, 1.463], [1.888, 5.631, 0.564]], "Ge": [[10.572, 10.23, 11.268], [14.429, 2.787, 10.022], [12.494, 9.7, 5.341], [10.298, 6.923, 2.747], [13.238, 9.941, 2.952], [5.131, 4.155, 1.113], [13.127, 5.502, 8.112], [2.907, 8.879, 8.65], [5.775, 10.61, 4.672], [3.753, 8.928, 0.095], [5.531, 8.236, 1.747], [8.794, 4.893, 2.034], [4.664, 13.569, 11.081], [2.899, 13.444, 14.315], [0.214, 11.016, 8.853], [7.622, 4.507, 8.374], [7.276, 9.956, 2.698], [1.099, 12.92, 3.044], [11.427, 2.813, 1.141], [6.901, 9.559, 12.074], [0.251, 2.401, 13.891], [9.008, 13.856, 2.832], [8.116, 5.108, 10.817], [0.172, 6.739, 11.602], [6.705, 8.224, 8.175], [11.655, 13.447, 4.405], [0.157, 2.535, 6.492], [8.067, 0.956, 9.633], [8.666, 2.404, 13.371], [1.191, 0.649, 9.732], [5.17, 5.603, 13.566], [3.695, 3.105, 7.402], [7.175, 5.483, 4.489], [11.407, 6.53, 6.644], [1.441, 12.272, 5.398], [1.697, 9.867, 4.551]], "Te": [[12.529, 11.192, 12.762], [12.873, 2.585, 12.063], [7.582, 13.902, 5.33], [8.511, 11.804, 11.408], [12.275, 6.319, 10.396], [10.242, 4.672, 14.155], [1.196, 9.217, 10.762], [1.727, 4.631, 5.862], [9.624, 13.493, 8.76], [11.862, 10.222, 8.928], [4.727, 2.573, 4.933], [3.062, 11.587, 8.149], [7.123, 2.549, 1.669], [13.728, 5.747, 0.155], [4.755, 13.02, 4.797], [13.353, 1.442, 4.527], [7.078, 12.767, 1.271], [12.461, 6.495, 4.233], [10.257, 0.583, 6.471], [3.987, 8.756, 5.176], [13.28, 12.353, 1.89], [3.38, 1.349, 10.961], [9.6, 4.572, 6.565], [5.726, 4.051, 11.57], [10.234, 8.026, 12.664], [10.312, 3.128, 3.448], [9.668, 2.809, 10.624], [0.529, 14.312, 13.635], [8.444, 7.937, 4.437], [5.607, 12.409, 9.005], [1.184, 1.081, 3.008], [10.62, 0.676, 14.382], [1.739, 4.804, 10.148], [7.261, 10.445, 6.889], [2.023, 0.773, 7.202], [13.944, 13.259, 10.24], [5.103, 8.404, 10.232], [5.78, 5.977, 6.996], [0.259, 8.639, 6.396], [6.955, 0.142, 11.946], [13.272, 12.185, 6.176], [11.096, 9.302, 1.505], [9.033, 7.719, 9.184], [9.809, 11.467, 3.956], [4.732, 5.973, 3.047], [7.103, 7.204, 14.332]]}}, "run_times": ["melt and quench on a learned NEP in LAMMPS, and an anneal on PET-MAD-S 1.6, 6 runs (100 atoms): 1,015 to 1,423 s each on 4 vCPUs (AMD EPYC).", "r²SCAN+rVV10 relaxation in VASP, 6 runs (100 atoms): 556 to 1,253 s each on 16 vCPUs (AMD EPYC, Intel Xeon).", "r²SCAN response to a field in VASP, 4 runs (100 atoms): 1,361 to 2,710 s each on 16 vCPUs (AMD EPYC, Intel Xeon).", "r²SCAN+rVV10 force constants in VASP, 4 runs (100 atoms): 555 to 950 s each on 16 vCPUs (AMD EPYC, Intel Xeon).", "r²SCAN+rVV10 elastic constants in VASP, 6 runs (100 atoms): 723 to 2,025 s each on 16 vCPUs (AMD EPYC, Intel Xeon).", "HSE06 levels in VASP, 4 runs (100 atoms): 226 to 274 s each on 16 vCPUs (AMD EPYC, Intel Xeon).", "r²SCAN optical spectrum in VASP, 4 runs (100 atoms): 441 to 866 s each on 16 vCPUs (AMD EPYC, Intel Xeon)."]}